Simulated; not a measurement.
{"material": "amorphous Sb₁₉Ga₁₃Se₆₈", "family": "chalcogenide glasses", "design": {"Ge": 0, "As": 0, "Sb": 19, "Si": 0, "Ga": 13, "chalcogens": {"Se": 100}}, "nominal_atomic_percent": {"Sb": 19, "Ga": 13, "Se": 68.0}, "method": "One small cell of this glass, which a learned potential quenched from the melt. r²SCAN-D3 in the DFT code relaxed the atoms without spin, in a cell whose volume the potential had set, and HSE06 was run on the result. A gap lies between a cell's highest filled and lowest empty levels at Γ. The gap without tail states leaves about four orbitals per hundred atoms out of each band. The formation energy is from the elements' crystals, with no correction. The quench is many orders of magnitude faster than any real melt's, and the glass has no hydrogen or pores, so a deposited film may be denser or lighter. This composition may crystallise or unmix when it is really melted. In tests r²SCAN-D3 lowered the potential's resting cells by 20 to 75 meV/atom, so the potential's structures are approximate. No glass with Sb and without Ge was compared with measurements. In such selenides this potential has given Sb four Se at 2.72 Å, where measured Ge–Ga–Sb–Se glasses have three at 2.58 Å, so this network may be its artefact.", "check_against_measurements": "None of these values has been checked against measurements.", "atoms_in_the_cell": {"Ga": 10, "Sb": 16, "Se": 55}, "shows_crystalline_order": false, "formation_energy_ev_per_atom": -0.248, "relaxation": {"converged": true, "steps": 34, "energy_change_ev": -4.433, "largest_force_left_ev_per_angstrom": 0.058}, "structure_from_the_learned_potential": {"cubic_cell_side_angstrom": 13.275, "positions_angstrom": {"Ga": [[9.625, 5.651, 0.54], [0.868, 8.699, 4.306], [6.697, 7.734, 0.779], [11.458, 2.545, 12.188], [11.76, 6.309, 10.952], [11.019, 12.473, 12.726], [8.889, 10.726, 0.895], [13.22, 5.194, 0.771], [10.737, 2.638, 2.527], [5.903, 10.291, 3.127]], "Sb": [[4.729, 12.519, 5.408], [5.176, 10.014, 11.009], [4.433, 2.187, 9.47], [11.203, 3.214, 8.419], [12.846, 11.39, 2.866], [2.03, 6.58, 7.043], [4.876, 3.799, 5.996], [0.269, 8.767, 9.485], [10.53, 12.923, 8.8], [12.384, 1.246, 5.736], [3.665, 4.769, 0.341], [3.049, 12.189, 12.875], [11.891, 5.308, 4.16], [6.613, 5.142, 10.51], [7.737, 0.033, 2.946], [8.219, 10.433, 7.371]], "Se": [[1.941, 12.127, 5.477], [9.445, 6.184, 11.508], [12.925, 3.834, 6.18], [8.588, 8.541, 9.179], [1.879, 6.574, 0.651], [4.829, 12.483, 8.141], [4.514, 6.362, 6.345], [1.86, 12.943, 10.662], [8.323, 7.877, 5.329], [13.089, 3.423, 2.476], [13.036, 4.332, 11.717], [10.463, 0.391, 3.237], [7.854, 6.152, 2.018], [4.131, 4.712, 9.922], [11.398, 10.444, 0.847], [9.67, 3.182, 0.422], [2.447, 7.373, 9.601], [2.335, 1.929, 11.008], [9.363, 5.09, 7.946], [10.414, 7.313, 5.861], [6.724, 2.527, 11.828], [9.591, 4.006, 4.086], [5.638, 2.038, 0.563], [5.421, 12.44, 11.895], [11.4, 11.3, 10.66], [12.669, 0.805, 13.177], [9.897, 2.001, 10.469], [8.688, 12.918, 13.197], [1.534, 0.908, 4.441], [7.451, 3.763, 8.303], [5.186, 6.62, 12.43], [4.638, 5.218, 2.707], [11.519, 6.745, 1.512], [2.99, 2.611, 7.308], [9.808, 1.657, 6.845], [4.994, 12.473, 2.556], [2.897, 9.708, 12.226], [13.102, 0.868, 8.233], [1.254, 6.353, 4.138], [7.988, 9.159, 12.653], [7.989, 12.3, 9.204], [3.944, 10.419, 8.704], [3.451, 3.51, 3.796], [6.525, 7.494, 9.057], [11.861, 9.48, 4.323], [5.252, 10.008, 5.409], [6.981, 2.543, 2.482], [12.118, 6.77, 8.613], [7.296, 0.149, 5.499], [8.342, 10.373, 3.2], [10.723, 11.024, 6.967], [12.759, 8.256, 11.88], [4.816, 8.66, 1.873], [1.838, 9.119, 6.448], [1.634, 9.898, 2.366]]}}, "structure_relaxed_by_dft": {"cubic_cell_side_angstrom": 13.275, "positions_angstrom": {"Ga": [[9.699, 5.705, 0.761], [0.797, 8.536, 4.571], [6.648, 7.707, 0.891], [11.549, 2.386, 12.479], [11.88, 6.331, 11.205], [11.075, 12.207, 12.753], [8.634, 10.804, 0.727], [0.059, 5.154, 0.94], [10.585, 2.7, 2.645], [5.51, 10.485, 3.288]], "Sb": [[4.622, 12.646, 5.723], [4.605, 9.819, 12.367], [4.76, 2.222, 8.691], [11.837, 3.104, 8.466], [12.428, 10.937, 3.022], [2.368, 6.252, 6.586], [5.208, 3.883, 5.167], [0.602, 8.754, 9.817], [10.705, 12.909, 9.147], [11.792, 0.853, 5.752], [3.029, 5.537, 11.868], [2.802, 12.957, 12.928], [11.91, 5.201, 4.318], [6.989, 4.863, 10.46], [7.612, 0.204, 3.025], [8.216, 11.039, 6.973]], "Se": [[1.716, 11.948, 6.313], [9.573, 6.374, 11.746], [13.063, 3.248, 5.985], [8.441, 9.097, 8.912], [2.038, 6.519, 0.799], [5.355, 12.18, 9.305], [4.76, 6.43, 5.558], [2.276, 13.131, 10.393], [7.908, 7.047, 5.898], [13.004, 3.371, 2.65], [13.081, 4.243, 11.973], [10.362, 0.37, 3.192], [7.951, 6.375, 2.261], [4.796, 4.763, 9.031], [11.033, 10.135, 0.847], [9.664, 3.226, 0.525], [2.859, 7.44, 10.037], [2.624, 2.174, 10.145], [9.882, 5.458, 8.443], [10.08, 7.057, 6.573], [6.847, 2.296, 11.179], [9.542, 4.059, 4.253], [5.099, 2.49, 12.694], [5.337, 12.245, 12.871], [11.429, 11.017, 10.666], [12.735, 0.528, 0.1], [10.242, 2.0, 10.554], [8.77, 12.911, 12.927], [0.747, 13.073, 4.603], [8.182, 3.95, 7.885], [5.501, 6.42, 12.225], [4.517, 4.703, 1.771], [11.667, 6.658, 1.775], [3.375, 2.637, 6.489], [9.698, 2.053, 7.183], [4.568, 12.712, 3.071], [2.0, 10.549, 12.54], [13.001, 0.655, 8.225], [1.452, 6.252, 4.144], [7.547, 9.252, 12.565], [7.74, 12.663, 8.967], [4.715, 9.998, 9.58], [3.453, 3.349, 3.358], [6.815, 7.816, 7.966], [11.685, 9.067, 4.609], [5.145, 10.089, 5.64], [6.367, 3.371, 1.245], [12.582, 6.63, 8.909], [7.261, 0.374, 5.582], [7.972, 10.837, 3.086], [10.777, 11.389, 6.862], [12.888, 8.262, 12.174], [4.677, 8.766, 1.866], [1.841, 8.78, 6.741], [1.406, 9.803, 2.642]]}}, "run_times": ["a learned potential's quench at 0.5 K/ps in LAMMPS, 4 melts to a run, 4 runs (400 atoms): 5,895 to 6,085 s each on 4 vCPUs (AMD EPYC).", "a learned potential's quench of 6 small cells in LAMMPS (81 atoms): 250 s on 4 vCPUs (AMD EPYC).", "r²SCAN-D3 relaxation, 6 runs (81 to 82 atoms): 182 to 707 s each on 16 vCPUs (AMD EPYC, Intel Xeon).", "r²SCAN-D3 single point, 6 runs (81 to 82 atoms): 9 to 19 s each on 16 vCPUs (AMD EPYC, Intel Xeon).", "HSE06 single point, 6 runs (81 to 82 atoms): 28 to 120 s each on 16 vCPUs (AMD EPYC, Intel Xeon)."]}